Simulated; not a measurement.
{"formula": "Mg4Ga15Al", "space_group": "P4/mmm", "property": "Bader charges", "method": {"name": "r²SCAN, with Bader's analysis of the density", "program": "our DFT code", "known_error": "In our tests on over 100 crystals, our DFT code's and VASP's mean charges of an element differed by 0.01 e in the median, and by about 0.3 e at most, in perchlorates, where our DFT code's match a calculation with all the electrons."}, "notes": ["Sites are numbered by element in the order of the structure's list, and are given only where an element's atoms differ by 0.05 e or more.", "A Bader charge is not an oxidation state: in a salt it's usually smaller, and in an alloy it also counts how the atoms share the space.", "Our own script averages the atoms' charges, and gives any maximum of the density on a bond between two like atoms of a non-metal or metalloid to those atoms.", "Electrons between the atoms, as in an electride, count as an atom's unless the density has a maximum there."], "values": {"mean_charges_e": {"Mg": 1.58, "Ga": -0.47, "Al": 0.7}, "charges_of_unlike_sites_e": {"Ga1": -0.18, "Ga2": -0.53, "Ga3": -0.51, "Ga4": -0.51, "Ga5": -0.39, "Ga6": -0.54}, "mean_basin_volumes_Å3": {"Mg": 6.3, "Ga": 21.0, "Al": 13.9}}, "structure": {"cell": {"a": 4.158, "c": 20.461}, "sites": [["Mg", "2g", 0, 0, 0.1985], ["Mg", "2g", 0, 0, 0.3993], ["Ga", "1c", 0.5, 0.5, 0], ["Ga", "2e", 0, 0.5, 0.5], ["Ga", "2h", 0.5, 0.5, 0.1981], ["Ga", "2h", 0.5, 0.5, 0.3989], ["Ga", "4i", 0, 0.5, 0.0965], ["Ga", "4i", 0, 0.5, 0.2988], ["Al", "1a", 0, 0, 0]], "relaxed_in": "r²SCAN", "starting_structure": "a calculated one from the Alexandria database"}, "ground_state": {"method": "r²SCAN", "program": "our DFT code", "energy_above_hull_meV_per_atom": 88, "magnetic_order": "none"}, "run_times": {"this_property": ["Our DFT code, r²SCAN single point with Bader charges (20 atoms, 676 k-points): 27 s on 16 vCPUs (AMD EPYC)."]}}